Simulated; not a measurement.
{"formula": "Sc2ZrCo", "space_group": "Imm2", "property": "Bader charges", "method": {"name": "r²SCAN, with Bader's analysis of the density", "program": "our DFT code", "known_error": "In our tests on over 100 crystals, our DFT code's and VASP's mean charges of an element differed by 0.01 e in the median, and by about 0.3 e at most, in perchlorates, where our DFT code's match a calculation with all the electrons."}, "notes": ["Sites are numbered by element in the order of the structure's list, and are given only where an element's atoms differ by 0.05 e or more.", "A Bader charge is not an oxidation state: in a salt it's usually smaller, and in an alloy it also counts how the atoms share the space.", "Our own script averages the atoms' charges, and gives any maximum of the density on a bond between two like atoms of a non-metal or metalloid to those atoms.", "Electrons between the atoms, as in an electride, count as an atom's unless the density has a maximum there.", "The remaining notes are on the crystal's structure and ground state.", "r²SCAN puts the magnetic metals Cr, Fe and Co too low in energy beside many of their compounds, so one that has been made can seem unstable, most of all where that element is among its competing phases.", "r²SCAN can give a metal moments that are too large, or that the real one lacks, and can choose the wrong order."], "values": {"mean_charges_e": {"Sc": 1.21, "Zr": -0.24, "Co": -2.18}, "charges_of_unlike_sites_e": {"Sc1": 1.1, "Sc2": 1.32}, "mean_basin_volumes_Å3": {"Sc": 13.5, "Zr": 25.6, "Co": 26.8}}, "structure": {"cell": {"a": 3.311, "b": 4.83, "c": 9.919}, "sites": [["Sc", "2a", 0, 0, 0], ["Sc", "2b", 0, 0.5, 0.206], ["Zr", "2a", 0, 0, 0.4115], ["Co", "2b", 0, 0.5, 0.7089]], "relaxed_in": "r²SCAN", "starting_structure": "a calculated one from the Alexandria database"}, "ground_state": {"method": "r²SCAN", "program": "our DFT code", "energy_above_hull_meV_per_atom": 62, "magnetic_order": "antiferromagnetic"}, "notes_on_the_results": {"notes": ["The remaining notes are on the crystal's structure and ground state.", "Another structure of this formula, one from Alexandria in space group Pnma, lies 13 meV per atom below the crystal."]}, "run_times": {"this_property": ["Our DFT code, r²SCAN single point with Bader charges (8 atoms, 1,440 k-points, spin-polarised): 2.5 min on 16 vCPUs (Intel Xeon)."]}}